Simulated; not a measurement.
{"formula": "AgScCr2O8·2H2O", "space_group": "P-1", "property": "large polarons", "method": {"name": "r²SCAN, by Fröhlich's model and Feynman's solution of it, from the band masses, the Born charges and the vibrations at Γ", "program": "dft", "known_error": "In our tests on six simple semiconductors and halides, the electrons' coupling lay within 20% of the value that follows from measurements in five (listed by Devreese, arXiv:cond-mat/0004497) and was half of it in CuCl (whose measured phonon we took from memory), and holes, edges of d or f bands and compounds of Pb, Bi or Po weren't tested."}, "notes": ["Masses are in electron masses, at the polar phonons' energy from each band edge, and α is the Fröhlich coupling. The model leaves out short-range forces, which can trap a carrier whatever its α.", "Here k is in the reciprocal vectors of the cell that is given.", "The remaining notes are on the crystal's structure and ground state.", "The gap in r²SCAN is typically 20 to 30% too narrow, by our tests."], "values": {"electron_frohlich_coupling": 5.51, "electron_polaron_binding_meV": null, "electron_polaron_mass_m_e": null, "hole_frohlich_coupling": 5.78, "hole_polaron_binding_meV": null, "hole_polaron_mass_m_e": null, "mean_longitudinal_polar_phonon_meV": 57}, "structure": {"cell": {"a": 5.585, "b": 6.04, "c": 7.32, "alpha": 110.95, "beta": 90.16, "gamma": 117.43}, "sites": [["Ag", "1a", 0, 0, 0], ["Sc", "1b", 0, 0, 0.5], ["Cr", "2i", 0.3647, 0.7627, 0.1825], ["O", "2i", 0.1744, 0.9201, 0.2474], ["O", "2i", 0.2196, 0.4201, 0.5613], ["O", "2i", 0.2153, 0.4786, 0.2118], ["O", "2i", 0.319, 0.0367, 0.6759], ["O", "2i", 0.3883, 0.7025, 0.9539], ["H", "2i", 0.2415, 0.493, 0.459], ["H", "2i", 0.2938, 0.5633, 0.697]], "relaxed_in": "r²SCAN", "starting_structure": "a measured one from the Crystallography Open Database"}, "ground_state": {"method": "r²SCAN", "program": "dft", "energy_above_hull_meV_per_atom": 0, "magnetic_order": "none"}, "notes_on_the_results": {"notes": ["ε∞ is 4.07 and ε₀ is 11.3, and 1/ε∞ − 1/ε₀, as a mean over directions, is 0.154. The longitudinal polar modes that screen most lie between 20 and 125 meV. One mean stands for them only roughly.", "Electrons, at a point near k = (0, 0.33, 0.23): the conductivity mass is 4.2, and α uses ⟨√m⟩² = 4.5. Summed over the polar modes, α is 5.51, and with a mean phonon of 55 meV the length √(ħ/2mω) is 3.9 Å. The polaron is bound by 335 meV, and its mass is 33. With the band's anisotropy, the coupling adds to the polaron's mass, to first order, as α = 7.23 would in a round band. By direction and band, the masses run from about 1.7 to 23 or more, so one mass stands for them only roughly. The polaron's binding and mass count as no value, since so strongly coupled a carrier may well trap itself and hop, which a large polaron's model doesn't describe. Another valley at a point near k = (−0.42, 0.31, 0.01), 0.08 eV further from the gap, is left out.", "Holes, at the zone-boundary point k = (0.5, −0.5, 0.5): the conductivity mass is 7.3, and α uses ⟨√m⟩² = 4.9. Summed over the polar modes, α is 5.78, and with a mean phonon of 57 meV the length √(ħ/2mω) is 3.7 Å. The polaron is bound by 364 meV, and its mass is 46. The polaron's binding and mass count as no value, since so strongly coupled a carrier may well trap itself and hop, which a large polaron's model doesn't describe. Many carriers would lie further from the edge than the band was followed, so the conductivity mass and the polaron's mass are rough. Another valley at a point near k = (0.29, 0.1, −0.43), 0.07 eV further from the gap, is left out.", "Each band within 0.12 eV of an edge is calculated out to 0.4 Å⁻¹ from it, and interpolated smoothly between the calculated directions. The conductivity mass is from the carriers' mean squared speed in those bands, by Boltzmann's weights. Their kT is set to two fifths of the phonons' energy, so that a parabolic band's current would be carried at that energy.", "For the coupling and the range of masses, a band is taken as a parabola in each direction, which understates α and the polaron's mass where it flattens further out. Where it doesn't reach the phonons' energy, the parabola is fitted where it comes nearest to that, and is rough. In the coupling, a split-off band counts by its Boltzmann factor at 300 K, or is left out if it's over 0.04 eV away and flat in some direction. A polaron's mass is the conductivity mass times the factor that Feynman's whole solution gives for the ellipsoid that best fits its band."]}, "run_times": {"this_property": ["r²SCAN DFPT Γ-point phonons, permittivity and Born charges with their ground state (18 atoms, 80 k-points, further k-points of its own for the field's response): 53 s on 16 vCPUs (AMD EPYC).", "r²SCAN single point with band energies, 6 runs (18 atoms, 48 k-points): from 5 s (bands at 30 k-points) to 15 s (bands at 393 k-points) on 16 vCPUs (AMD EPYC), summing to 49 s.", "r²SCAN single point with band energies, 3 runs (18 atoms, 48 k-points): from 11 s (bands at 1 k-point) to 15 s (bands at 23 k-points) on 4 vCPUs, summing to 40 s.", "Together these used 30 vCPU-minutes."]}}